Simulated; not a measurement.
{"material": "ZrIr₃ on Si(111)", "family": "metallic compounds on silicon and germanium", "design": {"semiconductor": "Si", "face": "(111)", "contact": "ZrIr3"}, "name": "ZrIr₃ on Si(111)", "semiconductor": "Si", "semiconductor_face": "(111)", "contact": "ZrIr3", "contact_structure": "relaxed from COD 1523584", "contact_space_group": "Pm-3m", "spin": "none, so any magnetic order is left out", "terminating_element": null, "segregated_element": null, "method": "Periodic cells of alternating semiconductor and contact, each with two interfaces and its own orientation of the contact, which takes the strain. The learned potential PET-MAD chose each cell's endings and arrangement. Our DFT code then relaxed all but the semiconductor's middle in r²SCAN (PAW, 480 eV). A barrier joins r²SCAN's Fermi level to the bulk's HSE06 band edges through the electrostatic potential in that middle, with spin–orbit coupling in the valence edge. It and the interface energy are means of the cell's two interfaces. The interface energy is against the bulk semiconductor and the strained contact, whose strain energy is the learned potential's, at the chemical potentials given, which are in the middle of any range that is left free, and against the pure element for any added atoms. That with no reservoir has each cell at the potentials that favour it least, of those that the two crystals allow. A relaxation has settled once its forces are under 0.12 eV/Å and the next step promises under 0.03 eV, or once they are under 0.35 eV/Å and two steps have gained under 0.03 eV.", "check_against_measurements": {"summary": "This method failed its comparison with measurements on such contacts. Against published barriers of 12 compound contacts on Si and Ge, half of them sputtered nitrides and most with one reading, it was 0.30 eV off (root mean square). The difference between two contacts was 0.36 eV off, which is worse than the 0.26 eV of predicting none, and had the right sign in only 7 of 18 pairs that differ by 0.2 eV or more. Three of the nitrides, including the worst miss, had an amorphous layer at the interface, which the calculation lacks, but it fails without them too. SiGe and interface energies are unchecked. So these values are this method's, and aren't known to be a real contact's.", "properties": {}}, "notes": ["every interface is clean and at 0 K; the search lets the outer 3 to 4 Å of each crystal mix, which for a reactive metal can take up most or all of the contact, as that may be only 11 Å thick", "the search is short and can miss the lowest arrangement, and the barriers have no image lowering or band bending", "the k-mesh is shifted to leave out the zone's centre, so states at a band's very edge aren't sampled; a negative barrier means that the Fermi level lies in the band, and its size is rough", "VASP supplied the band edges' small steps from the k-mesh to the true extrema, and the spin–orbit shift"], "caution": "Some of these results are doubtful; see the notes after them.", "electron_barrier_eV": 0.49, "hole_barrier_eV": 0.63, "hse06_band_gap_eV": 1.12, "interface_energy_J_per_m2": -0.36, "interface_energy_with_no_reservoir_J_per_m2": -0.14, "values_are": "means over the cells", "cells_without_a_result": 0, "barrier_standard_error_eV": 0.31, "barrier_standard_error_is": "from these cells' scatter", "chemical_potentials_against_the_elements_eV": {"Si": 0.0, "Zr": -1.61, "Ir": -0.54}, "cells": [{"contact_face": "(110)", "contact_strains_percent": [6.4, -4.7], "area_angstrom2": 89.7, "formula": "Ir55Si111Zr16", "electron_barrier_eV": 0.8, "hole_barrier_eV": 0.32, "interface_energy_J_per_m2": -0.65, "rough_electron_barriers_at_the_semiconductors_upper_and_lower_faces_from_the_field_in_its_middle_eV": [0.9, 0.7], "k_mesh": [4, 2, 1], "largest_force_eV_per_angstrom": 0.097, "relaxation_settled": true, "thickest_mixed_layer_angstrom": 3.0, "contact_atoms": 71, "contact_atoms_over_3.6_angstrom_from_the_semiconductors": 25, "structure_from_the_learned_potential": {"lattice_angstrom": [[0.0, 6.662, 0.0], [-13.463, -3.331, 0.0], [-1.327, 2.477, 36.228]], "species": ["Ir", "Ir", "Ir", "Ir", "Ir", "Ir", "Ir", "Ir", "Zr", "Zr", "Ir", "Zr", "Zr", "Ir", "Ir", "Si", "Si", "Ir", "Si", "Ir", "Ir", "Ir", "Si", "Ir", "Si", "Si", "Ir", "Si", "Ir", "Si", "Si", "Si", "Si", "Si", "Si", "Si", "Si", "Si", "Si", "Si", "Si", "Si", "Si", "Si", "Si", "Si", "Si", "Si", "Si", "Si", "Si", "Si", "Si", "Si", "Si", "Si", "Si", "Si", "Si", "Si", "Si", "Si", "Si", "Si", "Si", "Si", "Si", "Si", "Si", "Si", "Si", "Si", "Si", "Si", "Si", "Si", "Si", "Si", "Si", "Si", "Si", "Si", "Si", "Si", "Si", "Si", "Si", "Si", "Si", "Si", "Si", "Si", "Si", "Si", "Si", "Si", "Si", "Si", "Si", "Si", "Si", "Si", "Si", "Si", "Si", "Si", "Si", "Si", "Si", "Si", "Si", "Si", "Si", "Si", "Si", "Si", "Si", "Si", "Si", "Si", "Ir", "Si", "Si", "Si", "Ir", "Si", "Ir", "Ir", "Si", "Ir", "Si", "Si", "Si", "Si", "Ir", "Ir", "Ir", "Ir", "Si", "Si", "Si", "Si", "Ir", "Ir", "Ir", "Ir", "Zr", "Zr", "Zr", "Zr", "Ir", "Ir", "Ir", "Ir", "Ir", "Ir", "Ir", "Ir", "Ir", "Ir", "Ir", "Ir", "Zr", "Zr", "Zr", "Zr", "Ir", "Ir", "Ir", "Ir", "Ir", "Ir", "Ir", "Ir", "Ir", "Ir", "Ir", "Ir", "Zr", "Zr", "Zr", "Zr"], "cartesian_positions_angstrom": [[-1.488, 1.043, -15.501], [-13.265, 2.41, -15.552], [-3.208, 3.208, -15.51], [-11.511, 0.346, -15.428], [-4.839, 5.278, -15.468], [-9.894, -1.71, -15.384], [-8.117, 2.87, -15.343], [-6.507, 0.742, -15.36], [-12.528, -1.872, -14.138], [-2.241, 5.358, -14.149], [-3.859, 0.96, -14.063], [-5.604, 2.986, -14.012], [-9.007, 0.72, -13.852], [-7.264, -1.475, -13.835], [-11.14, 2.444, -13.872], [-1.836, 2.465, -13.682], [-9.336, 3.862, -13.359], [-13.348, 0.733, -13.473], [-4.957, -0.888, -13.137], [-5.859, 0.989, -11.895], [-7.744, 3.016, -11.738], [-1.967, 0.779, -11.845], [-11.893, 1.734, -11.764], [-9.11, -1.122, -11.569], [-0.027, 2.401, -11.646], [-1.143, 4.853, -11.581], [-3.55, 4.647, -11.58], [-6.726, -1.374, -11.461], [-11.641, -2.499, -11.534], [-5.34, 3.148, -10.802], [-7.941, 0.807, -10.702], [-3.981, 0.18, -10.702], [-11.091, -0.237, -10.595], [-2.157, 2.841, -10.521], [-0.116, 6.651, -10.49], [-9.628, 3.472, -10.437], [-5.704, 3.328, -8.378], [-7.712, 0.142, -8.352], [-3.894, 0.005, -8.295], [-11.49, -0.015, -8.26], [-1.942, 3.239, -8.216], [-0.026, 6.634, -8.166], [-9.602, 3.355, -8.122], [-7.63, 4.514, -7.547], [-3.841, 4.438, -7.482], [-13.456, 1.051, -7.492], [-5.78, 1.152, -7.47], [-9.616, 1.12, -7.423], [-11.552, -2.215, -7.434], [-1.969, 1.051, -7.423], [-7.693, 4.442, -5.104], [-3.846, 4.442, -5.104], [-5.77, 1.11, -5.104], [0.0, 4.442, -5.104], [-1.923, 1.11, -5.104], [-9.616, 1.11, -5.104], [-11.539, -2.221, -5.104], [-5.77, -1.11, -4.318], [-1.923, 5.552, -4.318], [-3.846, 2.221, -4.318], [-11.539, 2.221, -4.318], [0.0, 2.221, -4.318], [-7.693, 2.221, -4.318], [-9.616, -1.11, -4.318], [-5.77, -1.11, -1.963], [-1.923, 5.552, -1.963], [-3.846, 2.221, -1.963], [-11.539, 2.221, -1.963], [0.0, 2.221, -1.963], [-7.693, 2.221, -1.963], [-9.616, -1.11, -1.963], [-3.846, 0.0, -1.178], [0.0, 6.662, -1.178], [-1.923, 3.331, -1.178], [-9.616, 3.331, -1.178], [-11.539, 0.0, -1.178], [-5.77, 3.331, -1.178], [-7.693, 0.0, -1.178], [-3.846, 0.0, 1.178], [0.0, 6.662, 1.178], [-1.923, 3.331, 1.178], [-9.616, 3.331, 1.178], [-11.539, 0.0, 1.178], [-5.77, 3.331, 1.178], [-7.693, 0.0, 1.178], [-1.923, 1.11, 1.963], [-11.539, -2.221, 1.963], [0.0, 4.442, 1.963], [-7.693, 4.442, 1.963], [-9.616, 1.11, 1.963], [-3.846, 4.442, 1.963], [-5.77, 1.11, 1.963], [-1.923, 1.11, 4.318], [-11.539, -2.221, 4.318], [0.0, 4.442, 4.318], [-7.693, 4.442, 4.318], [-9.616, 1.11, 4.318], [-3.846, 4.442, 4.318], [-5.77, 1.11, 4.318], [0.0, 2.221, 5.104], [-9.616, -1.11, 5.104], [-11.539, 2.221, 5.104], [-5.77, -1.11, 5.104], [-7.693, 2.221, 5.104], [-1.923, 5.552, 5.104], [-3.846, 2.221, 5.104], [-3.814, 2.256, 7.389], [-9.528, -1.122, 7.461], [-1.912, 5.52, 7.442], [-11.502, 2.217, 7.516], [-7.795, 2.242, 7.494], [0.015, 2.154, 7.533], [-5.812, -1.069, 7.456], [-3.856, 0.04, 8.103], [-11.451, -0.049, 8.21], [-5.788, 3.308, 8.105], [-1.922, 3.321, 8.336], [-13.456, 3.209, 8.397], [-9.682, 3.41, 8.521], [-7.664, 0.068, 8.438], [-4.606, 0.19, 10.31], [-4.503, 4.366, 10.441], [-10.918, -0.564, 10.465], [-5.866, 2.364, 10.301], [-2.206, 3.734, 10.665], [-12.469, -2.334, 10.761], [-0.193, 5.713, 10.72], [-10.04, 3.828, 10.983], [-7.943, -1.76, 11.015], [-7.362, 0.401, 10.806], [-2.416, -0.496, 10.971], [-9.336, 1.556, 11.118], [-3.337, 1.827, 11.249], [-13.283, 0.013, 11.242], [-0.965, 1.431, 12.303], [-7.372, 2.884, 12.13], [-11.315, 0.933, 12.284], [-4.056, 5.377, 12.564], [-5.797, 0.801, 12.711], [-12.804, 2.73, 12.956], [-8.955, -2.211, 13.253], [-2.549, 3.392, 13.056], [-6.873, -1.166, 13.499], [-3.63, 1.336, 13.639], [-10.57, 2.976, 13.876], [-0.302, 3.873, 13.767], [-11.925, -1.396, 13.85], [-5.324, 3.373, 13.956], [-8.765, 0.827, 13.851], [-1.912, 5.978, 14.093], [-7.885, 3.157, 15.131], [-4.474, 5.694, 15.222], [-11.193, 0.759, 15.255], [-1.042, 1.599, 15.213], [-6.203, 1.069, 15.183], [-12.909, 2.813, 15.374], [-9.593, -1.361, 15.35], [-2.8, 3.616, 15.387], [-5.336, 3.387, 16.621], [-1.962, 5.915, 16.741], [-8.679, 0.91, 16.591], [-12.053, -1.563, 16.63], [-3.652, 1.306, 16.607], [-0.255, 3.848, 16.651], [-7.01, -1.194, 16.581], [-10.359, 3.014, 16.726], [-2.806, 3.623, 18.068], [-12.888, 2.824, 18.096], [-6.199, 1.094, 17.964], [-9.518, -1.352, 18.089], [-1.112, 1.546, 17.986], [-11.189, 0.743, 18.023], [-4.523, 5.674, 17.991], [-7.852, 3.216, 18.017], [-3.691, 1.283, 19.347], [-0.259, 3.855, 19.398], [-7.037, -1.164, 19.424], [-10.329, 3.041, 19.557], [-1.965, 5.903, 19.529], [-12.006, -1.537, 19.417], [-5.378, 3.382, 19.381], [-8.682, 0.954, 19.417]]}, "structure_relaxed_in_r2scan": {"lattice_angstrom": [[0.0, 6.662, 0.0], [-13.463, -3.331, 0.0], [-1.421, 2.399, 36.117]], "species": ["Ir", "Ir", "Ir", "Ir", "Ir", "Ir", "Ir", "Ir", "Zr", "Zr", "Ir", "Zr", "Zr", "Ir", "Ir", "Si", "Si", "Ir", "Si", "Ir", "Ir", "Ir", "Si", "Ir", "Si", "Si", "Ir", "Si", "Ir", "Si", "Si", "Si", "Si", "Si", "Si", "Si", "Si", "Si", "Si", "Si", "Si", "Si", "Si", "Si", "Si", "Si", "Si", "Si", "Si", "Si", "Si", "Si", "Si", "Si", "Si", "Si", "Si", "Si", "Si", "Si", "Si", "Si", "Si", "Si", "Si", "Si", "Si", "Si", "Si", "Si", "Si", "Si", "Si", "Si", "Si", "Si", "Si", "Si", "Si", "Si", "Si", "Si", "Si", "Si", "Si", "Si", "Si", "Si", "Si", "Si", "Si", "Si", "Si", "Si", "Si", "Si", "Si", "Si", "Si", "Si", "Si", "Si", "Si", "Si", "Si", "Si", "Si", "Si", "Si", "Si", "Si", "Si", "Si", "Si", "Si", "Si", "Si", "Si", "Si", "Si", "Ir", "Si", "Si", "Si", "Ir", "Si", "Ir", "Ir", "Si", "Ir", "Si", "Si", "Si", "Si", "Ir", "Ir", "Ir", "Ir", "Si", "Si", "Si", "Si", "Ir", "Ir", "Ir", "Ir", "Zr", "Zr", "Zr", "Zr", "Ir", "Ir", "Ir", "Ir", "Ir", "Ir", "Ir", "Ir", "Ir", "Ir", "Ir", "Ir", "Zr", "Zr", "Zr", "Zr", "Ir", "Ir", "Ir", "Ir", "Ir", "Ir", "Ir", "Ir", "Ir", "Ir", "Ir", "Ir", "Zr", "Zr", "Zr", "Zr"], "cartesian_positions_angstrom": [[-1.491, 1.027, -15.441], [-13.25, 2.42, -15.44], [-3.206, 3.212, -15.466], [-11.497, 0.366, -15.378], [-4.832, 5.303, -15.428], [-9.918, -1.686, -15.335], [-8.114, 2.905, -15.224], [-6.497, 0.759, -15.246], [-12.516, -1.839, -14.09], [-2.245, 5.33, -14.088], [-3.88, 0.936, -14.03], [-5.54, 3.015, -13.923], [-8.993, 0.724, -13.813], [-7.251, -1.47, -13.774], [-11.155, 2.431, -13.808], [-1.878, 2.466, -13.648], [-9.432, 3.932, -13.305], [-13.336, 0.723, -13.406], [-4.939, -0.928, -13.082], [-5.867, 0.968, -11.922], [-7.803, 2.994, -11.784], [-1.93, 0.782, -11.853], [-11.96, 1.772, -11.691], [-9.143, -1.124, -11.509], [-0.022, 2.406, -11.572], [-1.152, 4.864, -11.536], [-3.555, 4.572, -11.531], [-6.758, -1.376, -11.39], [-11.62, -2.464, -11.505], [-5.433, 3.153, -10.784], [-7.912, 0.805, -10.676], [-3.962, 0.151, -10.744], [-11.109, -0.19, -10.56], [-2.113, 2.85, -10.486], [-0.105, 6.64, -10.466], [-9.612, 3.45, -10.401], [-5.712, 3.313, -8.374], [-7.712, 0.146, -8.347], [-3.891, -0.006, -8.328], [-11.492, 0.004, -8.242], [-1.941, 3.245, -8.187], [-0.032, 6.652, -8.147], [-9.614, 3.358, -8.094], [-7.629, 4.513, -7.554], [-3.851, 4.436, -7.488], [-13.458, 1.064, -7.485], [-5.77, 1.14, -7.472], [-9.608, 1.118, -7.412], [-11.56, -2.201, -7.43], [-1.983, 1.052, -7.42], [-7.693, 4.442, -5.104], [-3.846, 4.442, -5.104], [-5.77, 1.11, -5.104], [0.0, 4.442, -5.104], [-1.923, 1.11, -5.104], [-9.616, 1.11, -5.104], [-11.539, -2.221, -5.104], [-5.77, -1.11, -4.318], [-1.923, 5.552, -4.318], [-3.846, 2.221, -4.318], [-11.539, 2.221, -4.318], [0.0, 2.221, -4.318], [-7.693, 2.221, -4.318], [-9.616, -1.11, -4.318], [-5.77, -1.11, -1.963], [-1.923, 5.552, -1.963], [-3.846, 2.221, -1.963], [-11.539, 2.221, -1.963], [0.0, 2.221, -1.963], [-7.693, 2.221, -1.963], [-9.616, -1.11, -1.963], [-3.846, 0.0, -1.178], [0.0, 6.662, -1.178], [-1.923, 3.331, -1.178], [-9.616, 3.331, -1.178], [-11.539, 0.0, -1.178], [-5.77, 3.331, -1.178], [-7.693, 0.0, -1.178], [-3.846, 0.0, 1.178], [0.0, 6.662, 1.178], [-1.923, 3.331, 1.178], [-9.616, 3.331, 1.178], [-11.539, 0.0, 1.178], [-5.77, 3.331, 1.178], [-7.693, 0.0, 1.178], [-1.923, 1.11, 1.963], [-11.539, -2.221, 1.963], [0.0, 4.442, 1.963], [-7.693, 4.442, 1.963], [-9.616, 1.11, 1.963], [-3.846, 4.442, 1.963], [-5.77, 1.11, 1.963], [-1.923, 1.11, 4.318], [-11.539, -2.221, 4.318], [0.0, 4.442, 4.318], [-7.693, 4.442, 4.318], [-9.616, 1.11, 4.318], [-3.846, 4.442, 4.318], [-5.77, 1.11, 4.318], [0.0, 2.221, 5.104], [-9.616, -1.11, 5.104], [-11.539, 2.221, 5.104], [-5.77, -1.11, 5.104], [-7.693, 2.221, 5.104], [-1.923, 5.552, 5.104], [-3.846, 2.221, 5.104], [-3.766, 2.24, 7.385], [-9.536, -1.132, 7.457], [-1.892, 5.509, 7.435], [-11.486, 2.223, 7.508], [-7.796, 2.249, 7.527], [0.03, 2.145, 7.539], [-5.81, -1.055, 7.44], [-3.828, 0.024, 8.07], [-11.448, -0.042, 8.192], [-5.711, 3.33, 8.116], [-1.896, 3.317, 8.324], [-13.444, 3.193, 8.368], [-9.682, 3.414, 8.529], [-7.675, 0.053, 8.397], [-4.718, 0.192, 10.232], [-4.594, 4.439, 10.24], [-11.072, -0.625, 10.462], [-5.998, 2.27, 10.277], [-2.398, 3.737, 10.631], [-12.614, -2.37, 10.783], [-0.263, 5.623, 10.644], [-10.149, 3.807, 10.986], [-8.084, -1.768, 11.06], [-7.478, 0.377, 10.778], [-2.482, -0.489, 10.96], [-9.463, 1.516, 11.117], [-3.467, 1.808, 11.222], [-13.405, -0.04, 11.219], [-1.118, 1.403, 12.301], [-7.43, 2.843, 12.085], [-11.425, 0.862, 12.29], [-4.194, 5.324, 12.464], [-5.917, 0.77, 12.681], [-12.93, 2.663, 12.898], [-9.054, -2.292, 13.271], [-2.658, 3.355, 13.012], [-6.963, -1.229, 13.444], [-3.744, 1.271, 13.595], [-10.693, 2.91, 13.835], [-0.417, 3.818, 13.764], [-12.043, -1.454, 13.814], [-5.416, 3.316, 13.924], [-8.847, 0.788, 13.835], [-2.038, 5.915, 14.036], [-7.976, 3.099, 15.102], [-4.564, 5.615, 15.184], [-11.281, 0.708, 15.215], [-1.153, 1.523, 15.183], [-6.299, 0.988, 15.133], [-13.015, 2.767, 15.321], [-9.699, -1.416, 15.325], [-2.887, 3.559, 15.33], [-5.438, 3.312, 16.574], [-2.049, 5.848, 16.683], [-8.76, 0.852, 16.558], [-12.143, -1.622, 16.593], [-3.745, 1.241, 16.575], [-0.355, 3.788, 16.618], [-7.101, -1.265, 16.563], [-10.453, 2.954, 16.697], [-2.909, 3.547, 18.041], [-12.974, 2.751, 18.043], [-6.294, 1.032, 17.918], [-9.602, -1.412, 18.079], [-1.205, 1.481, 17.963], [-11.277, 0.668, 17.976], [-4.611, 5.606, 17.93], [-7.946, 3.138, 18.0], [-3.784, 1.206, 19.309], [-0.343, 3.775, 19.363], [-7.135, -1.235, 19.401], [-10.41, 2.987, 19.529], [-2.047, 5.839, 19.432], [-12.09, -1.6, 19.37], [-5.468, 3.314, 19.334], [-8.767, 0.891, 19.375]]}}, {"contact_face": "(111)", "contact_strains_percent": [3.1, 3.1], "area_angstrom2": 115.3, "formula": "Ir72Si127Zr25", "electron_barrier_eV": 0.17, "hole_barrier_eV": 0.94, "interface_energy_J_per_m2": -0.07, "rough_electron_barriers_at_the_semiconductors_upper_and_lower_faces_from_the_field_in_its_middle_eV": [0.01, 0.34], "k_mesh": [4, 4, 1], "largest_force_eV_per_angstrom": 0.116, "relaxation_settled": true, "thickest_mixed_layer_angstrom": 0.4, "contact_atoms": 97, "contact_atoms_over_3.6_angstrom_from_the_semiconductors": 64, "structure_from_the_learned_potential": {"lattice_angstrom": [[11.539, 0.0, 0.0], [-5.77, 9.993, 0.0], [-0.977, 0.552, 35.955]], "species": ["Zr", "Zr", "Zr", "Ir", "Ir", "Ir", "Zr", "Ir", "Ir", "Ir", "Ir", "Ir", "Ir", "Ir", "Ir", "Ir", "Ir", "Ir", "Ir", "Zr", "Zr", "Zr", "Zr", "Ir", "Ir", "Ir", "Ir", "Ir", "Ir", "Ir", "Ir", "Ir", "Si", "Si", "Si", "Si", "Si", "Si", "Si", "Si", "Si", "Si", "Si", "Si", "Si", "Si", "Si", "Si", "Si", "Si", "Si", "Si", "Si", "Si", "Si", "Si", "Si", "Si", "Si", "Si", "Si", "Si", "Si", "Si", "Si", "Si", "Si", "Si", "Si", "Si", "Si", "Si", "Si", "Si", "Si", "Si", "Si", "Si", "Si", "Si", "Si", "Si", "Si", "Si", "Si", "Si", "Si", "Si", "Si", "Si", "Si", "Si", "Si", "Si", "Si", "Si", "Si", "Si", "Si", "Si", "Si", "Si", "Si", "Si", "Si", "Si", "Si", "Si", "Si", "Si", "Si", "Si", "Si", "Si", "Si", "Si", "Si", "Si", "Si", "Si", "Si", "Si", "Si", "Si", "Si", "Si", "Si", "Si", "Si", "Si", "Si", "Si", "Si", "Si", "Si", "Si", "Si", "Si", "Si", "Si", "Si", "Si", "Si", "Si", "Si", "Si", "Si", "Si", "Si", "Si", "Zr", "Si", "Si", "Si", "Si", "Si", "Si", "Si", "Si", "Si", "Ir", "Ir", "Ir", "Ir", "Ir", "Ir", "Ir", "Ir", "Ir", "Zr", "Zr", "Zr", "Zr", "Ir", "Ir", "Ir", "Ir", "Ir", "Ir", "Ir", "Ir", "Ir", "Ir", "Ir", "Ir", "Zr", "Ir", "Ir", "Ir", "Zr", "Zr", "Zr", "Zr", "Zr", "Zr", "Zr", "Ir", "Ir", "Ir", "Ir", "Ir", "Ir", "Ir", "Ir", "Ir", "Ir", "Ir", "Ir", "Zr", "Zr", "Zr", "Zr", "Ir", "Ir", "Ir", "Ir", "Ir", "Ir", "Ir", "Ir", "Ir", "Ir", "Ir", "Ir"], "cartesian_positions_angstrom": [[1.926, 8.873, -14.693], [-0.943, 3.906, -14.692], [4.797, 3.904, -14.699], [9.176, 1.376, -14.652], [6.219, 1.378, -14.654], [7.698, 3.936, -14.651], [-3.841, 8.891, -14.529], [0.502, 6.384, -14.574], [1.932, 3.908, -14.581], [3.359, 6.384, -14.582], [4.826, 8.886, -14.536], [0.495, 1.39, -14.536], [-0.964, 8.891, -14.527], [3.368, 1.389, -14.534], [6.261, 6.399, -14.532], [-2.402, 6.401, -14.526], [7.697, 0.625, -12.442], [6.311, 3.027, -12.441], [9.083, 3.026, -12.436], [10.539, 0.587, -12.429], [4.86, 0.588, -12.422], [7.7, 5.504, -12.421], [1.931, 5.556, -12.412], [0.511, 8.074, -12.285], [3.349, 8.072, -12.291], [4.819, 5.53, -12.289], [-0.959, 5.53, -12.285], [0.46, 3.069, -12.289], [3.4, 3.07, -12.288], [-2.256, 7.974, -12.072], [6.117, 7.975, -12.073], [1.932, 0.722, -12.076], [1.933, 9.122, -10.679], [5.017, 3.78, -10.678], [-1.157, 3.777, -10.677], [7.694, 2.225, -10.684], [1.929, 2.736, -10.557], [-0.512, 6.969, -10.553], [4.376, 6.973, -10.556], [-2.637, 9.585, -10.334], [-5.042, 9.587, -10.333], [-3.84, 7.504, -10.331], [1.928, 9.92, -8.393], [5.712, 3.372, -8.393], [-1.849, 3.37, -8.393], [1.928, 3.288, -8.242], [-0.032, 6.687, -8.239], [3.889, 6.685, -8.243], [-1.923, 9.99, -8.166], [5.782, 9.992, -8.169], [-3.843, 6.672, -8.169], [5.804, 1.131, -7.553], [7.701, 4.41, -7.552], [9.592, 1.128, -7.552], [3.846, 4.446, -7.465], [0.012, 4.447, -7.464], [1.93, 7.769, -7.463], [5.775, 7.776, -7.397], [1.929, 1.108, -7.397], [-1.921, 7.775, -7.397], [7.693, 4.442, -5.104], [5.77, 7.773, -5.104], [9.616, 1.11, -5.104], [0.0, 4.442, -5.104], [-1.923, 7.773, -5.104], [1.923, 1.11, -5.104], [3.846, 4.442, -5.104], [1.923, 7.773, -5.104], [5.77, 1.11, -5.104], [-1.923, 5.552, -4.318], [-3.846, 8.883, -4.318], [0.0, 2.221, -4.318], [1.923, 5.552, -4.318], [0.0, 8.883, -4.318], [3.846, 2.221, -4.318], [5.77, 5.552, -4.318], [3.846, 8.883, -4.318], [7.693, 2.221, -4.318], [-1.923, 5.552, -1.963], [-3.846, 8.883, -1.963], [0.0, 2.221, -1.963], [1.923, 5.552, -1.963], [0.0, 8.883, -1.963], [3.846, 2.221, -1.963], [5.77, 5.552, -1.963], [3.846, 8.883, -1.963], [7.693, 2.221, -1.963], [0.0, 6.662, -1.178], [-1.923, 9.993, -1.178], [1.923, 3.331, -1.178], [3.846, 6.662, -1.178], [1.923, 9.993, -1.178], [5.77, 3.331, -1.178], [-3.846, 6.662, -1.178], [0.0, 0.0, -1.178], [-1.923, 3.331, -1.178], [0.0, 6.662, 1.178], [-1.923, 9.993, 1.178], [1.923, 3.331, 1.178], [3.846, 6.662, 1.178], [1.923, 9.993, 1.178], [5.77, 3.331, 1.178], [-3.846, 6.662, 1.178], [5.77, 9.993, 1.178], [-1.923, 3.331, 1.178], [1.923, 7.773, 1.963], [5.77, 1.11, 1.963], [3.846, 4.442, 1.963], [5.77, 7.773, 1.963], [9.616, 1.11, 1.963], [7.693, 4.442, 1.963], [-1.923, 7.773, 1.963], [1.923, 1.11, 1.963], [0.0, 4.442, 1.963], [1.923, 7.773, 4.318], [5.77, 1.11, 4.318], [3.846, 4.442, 4.318], [5.77, 7.773, 4.318], [9.616, 1.11, 4.318], [7.693, 4.442, 4.318], [-1.923, 7.773, 4.318], [1.923, 1.11, 4.318], [0.0, 4.442, 4.318], [3.846, 8.883, 5.104], [7.693, 2.221, 5.104], [5.77, 5.552, 5.104], [-3.846, 8.883, 5.104], [0.0, 2.221, 5.104], [-1.923, 5.552, 5.104], [0.0, 8.883, 5.104], [3.846, 2.221, 5.104], [1.923, 5.552, 5.104], [5.764, 5.549, 7.394], [1.921, 5.55, 7.394], [3.842, 2.221, 7.394], [-3.824, 8.867, 7.472], [-0.035, 8.866, 7.474], [-1.929, 5.588, 7.474], [3.841, 8.895, 7.54], [7.699, 2.215, 7.54], [-0.015, 2.217, 7.54], [3.843, 6.639, 8.176], [5.745, 3.34, 8.182], [1.939, 3.341, 8.178], [7.636, 6.634, 8.262], [3.84, 0.057, 8.263], [0.046, 6.632, 8.26], [-5.706, 9.953, 8.358], [-1.929, 3.416, 8.362], [1.845, 9.951, 8.362], [9.609, 1.123, 10.284], [5.042, 3.753, 10.348], [2.636, 3.75, 10.346], [3.839, 5.836, 10.347], [3.836, 0.619, 10.568], [7.15, 6.364, 10.569], [0.524, 6.358, 10.566], [-1.934, 4.19, 10.707], [-5.041, 9.577, 10.706], [1.178, 9.581, 10.708], [2.251, 5.362, 12.079], [3.839, 2.616, 12.084], [5.422, 5.362, 12.086], [8.185, 5.269, 12.3], [0.951, 7.808, 12.295], [6.722, 7.808, 12.299], [2.374, 0.269, 12.302], [5.297, 0.268, 12.303], [-0.513, 5.27, 12.3], [-1.934, 7.779, 12.418], [6.777, 2.75, 12.427], [0.898, 2.748, 12.423], [3.837, 7.844, 12.425], [9.608, 2.691, 12.436], [8.247, 0.33, 12.438], [10.967, 0.329, 12.436], [5.277, 1.954, 14.541], [6.718, 4.446, 14.542], [2.397, 1.953, 14.54], [5.277, 6.94, 14.54], [0.963, 4.444, 14.532], [2.402, 6.939, 14.532], [-3.361, 6.955, 14.589], [-0.505, 6.953, 14.582], [-1.932, 9.425, 14.592], [3.837, 4.447, 14.533], [8.13, 1.967, 14.663], [-0.451, 1.966, 14.663], [3.842, 9.401, 14.663], [-4.808, 9.438, 14.699], [0.942, 9.437, 14.693], [-1.932, 4.46, 14.694], [3.826, 1.12, 16.848], [0.958, 6.108, 16.831], [9.617, 1.11, 16.889], [6.713, 6.12, 16.849], [2.396, 8.578, 16.865], [5.255, 3.627, 16.818], [-3.368, 8.605, 16.875], [-0.462, 3.627, 16.866], [6.703, 1.119, 16.868], [3.834, 6.094, 16.814], [0.974, 1.125, 16.879], [-1.925, 6.126, 16.861], [-0.497, 8.6, 16.862], [2.41, 3.628, 16.815], [5.283, 8.589, 16.88], [8.152, 3.631, 16.869], [0.961, 2.78, 19.109], [-1.942, 7.783, 19.125], [6.709, 2.789, 19.074], [3.842, 7.771, 19.109], [5.25, 0.27, 19.097], [2.384, 5.284, 19.084], [11.073, 0.268, 19.144], [8.159, 5.311, 19.097], [3.819, 2.768, 19.083], [0.947, 7.759, 19.097], [9.627, 2.774, 19.095], [6.728, 7.794, 19.147], [2.385, 0.27, 19.147], [-0.476, 5.294, 19.098], [8.181, 0.271, 19.096], [5.283, 5.304, 19.084]]}, "structure_relaxed_in_r2scan": {"lattice_angstrom": [[11.539, 0.0, 0.0], [-5.77, 9.993, 0.0], [-0.971, 0.552, 35.92]], "species": ["Zr", "Zr", "Zr", "Ir", "Ir", "Ir", "Zr", "Ir", "Ir", "Ir", "Ir", "Ir", "Ir", "Ir", "Ir", "Ir", "Ir", "Ir", "Ir", "Zr", "Zr", "Zr", "Zr", "Ir", "Ir", "Ir", "Ir", "Ir", "Ir", "Ir", "Ir", "Ir", "Si", "Si", "Si", "Si", "Si", "Si", "Si", "Si", "Si", "Si", "Si", "Si", "Si", "Si", "Si", "Si", "Si", "Si", "Si", "Si", "Si", "Si", "Si", "Si", "Si", "Si", "Si", "Si", "Si", "Si", "Si", "Si", "Si", "Si", "Si", "Si", "Si", "Si", "Si", "Si", "Si", "Si", "Si", "Si", "Si", "Si", "Si", "Si", "Si", "Si", "Si", "Si", "Si", "Si", "Si", "Si", "Si", "Si", "Si", "Si", "Si", "Si", "Si", "Si", "Si", "Si", "Si", "Si", "Si", "Si", "Si", "Si", "Si", "Si", "Si", "Si", "Si", "Si", "Si", "Si", "Si", "Si", "Si", "Si", "Si", "Si", "Si", "Si", "Si", "Si", "Si", "Si", "Si", "Si", "Si", "Si", "Si", "Si", "Si", "Si", "Si", "Si", "Si", "Si", "Si", "Si", "Si", "Si", "Si", "Si", "Si", "Si", "Si", "Si", "Si", "Si", "Si", "Si", "Zr", "Si", "Si", "Si", "Si", "Si", "Si", "Si", "Si", "Si", "Ir", "Ir", "Ir", "Ir", "Ir", "Ir", "Ir", "Ir", "Ir", "Zr", "Zr", "Zr", "Zr", "Ir", "Ir", "Ir", "Ir", "Ir", "Ir", "Ir", "Ir", "Ir", "Ir", "Ir", "Ir", "Zr", "Ir", "Ir", "Ir", "Zr", "Zr", "Zr", "Zr", "Zr", "Zr", "Zr", "Ir", "Ir", "Ir", "Ir", "Ir", "Ir", "Ir", "Ir", "Ir", "Ir", "Ir", "Ir", "Zr", "Zr", "Zr", "Zr", "Ir", "Ir", "Ir", "Ir", "Ir", "Ir", "Ir", "Ir", "Ir", "Ir", "Ir", "Ir"], "cartesian_positions_angstrom": [[1.931, 8.864, -14.666], [-0.934, 3.902, -14.666], [4.8, 3.9, -14.676], [9.184, 1.368, -14.643], [6.218, 1.372, -14.639], [7.698, 3.935, -14.64], [-3.836, 8.885, -14.528], [0.499, 6.383, -14.56], [1.935, 3.9, -14.566], [3.367, 6.381, -14.566], [4.816, 8.877, -14.519], [0.497, 1.398, -14.519], [-0.953, 8.878, -14.512], [3.36, 1.406, -14.521], [6.24, 6.392, -14.521], [-2.388, 6.394, -14.511], [7.701, 0.636, -12.439], [6.319, 3.023, -12.441], [9.076, 3.018, -12.44], [10.534, 0.589, -12.45], [4.869, 0.589, -12.448], [7.702, 5.494, -12.448], [1.934, 5.554, -12.427], [0.516, 8.079, -12.274], [3.343, 8.084, -12.275], [4.829, 5.515, -12.276], [-0.961, 5.519, -12.274], [0.447, 3.068, -12.274], [3.416, 3.066, -12.276], [-2.251, 7.97, -12.018], [6.108, 7.968, -12.016], [1.931, 0.732, -12.016], [1.924, 9.134, -10.694], [5.027, 3.768, -10.689], [-1.173, 3.771, -10.694], [7.696, 2.227, -10.68], [1.932, 2.774, -10.557], [-0.486, 6.951, -10.552], [4.34, 6.946, -10.557], [-2.617, 9.593, -10.349], [-5.062, 9.593, -10.35], [-3.84, 7.475, -10.35], [1.928, 9.938, -8.408], [5.721, 3.363, -8.405], [-1.87, 3.362, -8.408], [1.927, 3.297, -8.245], [-0.03, 6.683, -8.242], [3.882, 6.683, -8.246], [-1.929, 9.991, -8.167], [5.781, 9.99, -8.17], [-3.843, 6.674, -8.17], [5.806, 1.131, -7.551], [7.696, 4.406, -7.551], [9.587, 1.131, -7.551], [3.858, 4.439, -7.463], [-0.008, 4.437, -7.464], [1.926, 7.788, -7.464], [5.773, 7.774, -7.399], [1.925, 1.113, -7.399], [-1.922, 7.775, -7.398], [7.693, 4.442, -5.104], [5.77, 7.773, -5.104], [9.616, 1.11, -5.104], [0.0, 4.442, -5.104], [-1.923, 7.773, -5.104], [1.923, 1.11, -5.104], [3.846, 4.442, -5.104], [1.923, 7.773, -5.104], [5.77, 1.11, -5.104], [-1.923, 5.552, -4.318], [-3.846, 8.883, -4.318], [0.0, 2.221, -4.318], [1.923, 5.552, -4.318], [0.0, 8.883, -4.318], [3.846, 2.221, -4.318], [5.77, 5.552, -4.318], [3.846, 8.883, -4.318], [7.693, 2.221, -4.318], [-1.923, 5.552, -1.963], [-3.846, 8.883, -1.963], [0.0, 2.221, -1.963], [1.923, 5.552, -1.963], [0.0, 8.883, -1.963], [3.846, 2.221, -1.963], [5.77, 5.552, -1.963], [3.846, 8.883, -1.963], [7.693, 2.221, -1.963], [0.0, 6.662, -1.178], [-1.923, 9.993, -1.178], [1.923, 3.331, -1.178], [3.846, 6.662, -1.178], [1.923, 9.993, -1.178], [5.77, 3.331, -1.178], [-3.846, 6.662, -1.178], [0.0, 0.0, -1.178], [-1.923, 3.331, -1.178], [0.0, 6.662, 1.178], [-1.923, 9.993, 1.178], [1.923, 3.331, 1.178], [3.846, 6.662, 1.178], [1.923, 9.993, 1.178], [5.77, 3.331, 1.178], [-3.846, 6.662, 1.178], [5.77, 9.993, 1.178], [-1.923, 3.331, 1.178], [1.923, 7.773, 1.963], [5.77, 1.11, 1.963], [3.846, 4.442, 1.963], [5.77, 7.773, 1.963], [9.616, 1.11, 1.963], [7.693, 4.442, 1.963], [-1.923, 7.773, 1.963], [1.923, 1.11, 1.963], [0.0, 4.442, 1.963], [1.923, 7.773, 4.318], [5.77, 1.11, 4.318], [3.846, 4.442, 4.318], [5.77, 7.773, 4.318], [9.616, 1.11, 4.318], [7.693, 4.442, 4.318], [-1.923, 7.773, 4.318], [1.923, 1.11, 4.318], [0.0, 4.442, 4.318], [3.846, 8.883, 5.104], [7.693, 2.221, 5.104], [5.77, 5.552, 5.104], [-3.846, 8.883, 5.104], [0.0, 2.221, 5.104], [-1.923, 5.552, 5.104], [0.0, 8.883, 5.104], [3.846, 2.221, 5.104], [1.923, 5.552, 5.104], [5.765, 5.551, 7.398], [1.922, 5.551, 7.398], [3.844, 2.223, 7.398], [-3.828, 8.871, 7.474], [-0.026, 8.872, 7.476], [-1.928, 5.579, 7.475], [3.843, 8.905, 7.545], [7.709, 2.211, 7.543], [-0.022, 2.211, 7.545], [3.843, 6.641, 8.191], [5.748, 3.342, 8.192], [1.939, 3.343, 8.192], [7.641, 6.638, 8.281], [3.84, 0.055, 8.282], [0.042, 6.637, 8.279], [-5.694, 9.949, 8.385], [-1.928, 3.425, 8.385], [1.839, 9.95, 8.385], [9.612, 1.112, 10.304], [5.063, 3.74, 10.378], [2.614, 3.737, 10.379], [3.84, 5.861, 10.379], [3.836, 0.576, 10.587], [7.189, 6.383, 10.588], [0.493, 6.378, 10.583], [-1.931, 4.204, 10.709], [-5.023, 9.562, 10.71], [1.163, 9.564, 10.709], [2.244, 5.366, 12.035], [3.84, 2.603, 12.038], [5.435, 5.366, 12.038], [8.199, 5.257, 12.305], [0.954, 7.818, 12.301], [6.717, 7.819, 12.307], [2.357, 0.267, 12.307], [5.316, 0.264, 12.305], [-0.523, 5.259, 12.301], [-1.934, 7.779, 12.453], [6.785, 2.745, 12.468], [0.89, 2.746, 12.466], [3.837, 7.85, 12.467], [9.609, 2.686, 12.426], [8.248, 0.329, 12.426], [10.973, 0.327, 12.428], [5.274, 1.948, 14.538], [6.719, 4.452, 14.538], [2.404, 1.938, 14.542], [5.293, 6.942, 14.542], [0.953, 4.453, 14.532], [2.39, 6.942, 14.531], [-3.366, 6.955, 14.589], [-0.501, 6.952, 14.582], [-1.936, 9.431, 14.589], [3.834, 4.449, 14.548], [8.138, 1.964, 14.656], [-0.46, 1.964, 14.655], [3.839, 9.41, 14.655], [-4.811, 9.44, 14.695], [0.939, 9.436, 14.682], [-1.933, 4.462, 14.682], [3.831, 1.118, 16.854], [0.96, 6.109, 16.842], [9.616, 1.111, 16.892], [6.718, 6.117, 16.854], [2.395, 8.593, 16.852], [5.262, 3.624, 16.809], [-3.37, 8.608, 16.874], [-0.474, 3.623, 16.852], [6.711, 1.109, 16.855], [3.832, 6.1, 16.801], [0.964, 1.113, 16.873], [-1.922, 6.122, 16.85], [-0.493, 8.597, 16.85], [2.402, 3.624, 16.801], [5.288, 8.602, 16.873], [8.164, 3.628, 16.855], [0.967, 2.777, 19.082], [-1.933, 7.778, 19.096], [6.719, 2.783, 19.045], [3.848, 7.768, 19.082], [5.266, 0.268, 19.085], [2.396, 5.279, 19.068], [11.071, 0.271, 19.131], [8.17, 5.299, 19.085], [3.828, 2.78, 19.067], [0.948, 7.764, 19.091], [9.63, 2.783, 19.081], [6.735, 7.778, 19.134], [2.4, 0.272, 19.135], [-0.48, 5.29, 19.091], [8.174, 0.262, 19.081], [5.276, 5.288, 19.067]]}}], "notes_on_the_results": {"notes": ["at electron barriers under 0.11 eV the Fermi level is inside r²SCAN's own conduction band, whose electrons may hold the barrier up", "at hole barriers under 0.25 eV the Fermi level is inside r²SCAN's own valence band, whose holes may hold the barrier up", "in 1 of its 2 cells the two crystals have mixed, so the interface isn't abrupt: the barrier there is that of the mixed layer found, and not of the contact's own crystal and face, and the interface energy includes the heat of that reaction, as far as this thin cell and short search let it go", "the search could add or remove atoms at the chemical potentials given, as if from a reservoir, and the interface energy includes what that gained; had the two crystals been their only source, with pure elements left over, the same cells would give −0.14 J/m², or less if those elements reacted in turn"]}, "run_times": ["structure search with the learned potential PET-MAD, 4 runs (173 to 224 atoms): 666 to 1,732 s each on 16 vCPUs (AMD EPYC, Intel Xeon).", "r²SCAN relaxation in our DFT code, 2 runs (182 to 224 atoms): 212 to 367 s each on 16 vCPUs (AMD EPYC).", "r²SCAN single point in our DFT code (182 atoms): 723 s on 16 vCPUs (AMD EPYC).", "r²SCAN single point in our DFT code (224 atoms): 397 s on 60 vCPUs (Intel Xeon)."]}